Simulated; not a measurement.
{"formula": "LiPd2Ge", "space_group": "Fm-3m", "property": "relaxed structure and ground state", "method": {"name": "RPBE", "program": "dft", "in_general": "The crystal is relaxed with density functional theory in a plane-wave PAW code, using RPBE, a GGA functional, with spin. DFT starts from a learned potential's guess (PET-MAD or PET-OMat) where that lies near the starting structure, and from the starting structure too where the guess goes far. A few collinear magnetic orders are tried wherever a moment survives, and the relaxation keeps the starting symmetry unless such an order lowers it. All this is at 0 K, for perfectly ordered crystals, without zero-point energy, spin–orbit coupling, a Hubbard U or long-range dispersion forces."}, "structure": {"cell": {"a": 6.138}, "sites": [["Li", "4a", 0, 0, 0], ["Pd", "8c", 0.25, 0.25, 0.25], ["Ge", "4b", 0.5, 0.5, 0.5]], "relaxed_in": "RPBE", "starting_structure": "a calculated one from the Materials Project", "before_relaxation": {"space_group": "Fm-3m", "cell": {"a": 6.024}, "sites": [["Li", "4a", 0, 0, 0], ["Pd", "8c", 0.25, 0.25, 0.25], ["Ge", "4b", 0.5, 0.5, 0.5]]}}, "values": {"volume_Å3_per_atom": 14.46, "density_g_per_cm3": 8.4, "formation_energy_eV_per_atom": -0.576, "band_gap_eV": 0.0, "magnetic_order": "none"}, "notes_on_the_results": {"notes": ["Relaxed LiPd₂Ge: space group Fm-3m, 4 atoms in the primitive cell, 14.46 Å³ per atom, 8.40 g/cm³", "Neighbours: Li has 8 Pd at 2.66 Å and 6 Ge at 3.07 Å. Pd has 4 Ge at 2.66 Å, 4 Li at 2.66 Å and 6 Pd at 3.07 Å. Ge has 8 Pd at 2.66 Å and 6 Li at 3.07 Å.", "Formation energy: −0.576 eV per atom, from bcc Li (space group Im-3m), fcc Pd (space group Fm-3m, ferromagnetic in RPBE, unlike the real metal) and Ge (space group Fd-3m).", "Magnetism: no moments. No lower state came from starting with parallel spins.", "Band gap (RPBE): none, so it is a metal. The density of states at the Fermi level, averaged over about 0.1 eV, is 0.47 per eV per atom."]}, "run_times": {"this_calculation": ["RPBE single point, 4 runs (4 atoms): from 3 s (6×6×6 k-mesh, spin-polarised) to 3 s (8×8×8 k-mesh, spin-polarised, light settings) on 4 vCPUs (AMD EPYC), summing to 12 s.", "RPBE relaxation, 2 runs (4 atoms, 5 steps): 4 s (9×9×9 k-mesh) and 6 s (15×15×15 k-mesh) on 4 vCPUs (AMD EPYC).", "RPBE single point with band energies (4 atoms, 9×9×9 k-mesh, bands at 132 k-points): 3 s on 4 vCPUs (AMD EPYC).", "Together these used 1.7 vCPU-minutes."]}}